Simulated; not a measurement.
{"formula": "Zn2TeSe", "space_group": "P-4m2", "property": "pair of antisites", "of": {"defect": "Te and Zn on each other's sites", "ends_as": "another defect, in which an exchanged atom lies far from the site that it was given", "charge": 0}, "method": {"name": "r²SCAN+rVV10 supercell, relaxed in a fixed cell", "program": "dft", "known_error": "It wasn't checked against measurement; in seven tests a larger cell changed it by up to 0.34 eV, and may change it by more where the two atoms aren't neighbours or leave their sites."}, "notes": ["Two nearby atoms of unlike elements, from among Te and Zn, were exchanged in a supercell of 64 atoms that repeats every 11.7 Å, and all atoms were relaxed in the fixed cell.", "Only the neutral defect was calculated, though in a crystal with a gap a charged one may cost less.", "The values leave out spin–orbit coupling.", "The remaining notes are on the crystal's structure and ground state.", "The gap in r²SCAN+rVV10 is typically 20 to 30% too narrow, by our tests.", "With spin–orbit coupling a gap in r²SCAN+rVV10 is usually too narrow, so it needn't be nearer the real one than the gap without."], "caution": "The crystal's structure or ground state is in some doubt; see the notes after the results.", "structure": {"cell": {"a": 4.152, "c": 5.847}, "sites": [["Zn", "2g", 0, 0.5, 0.2686], ["Te", "1a", 0, 0, 0], ["Se", "1c", 0.5, 0.5, 0.5]], "relaxed_in": "r²SCAN+rVV10", "starting_structure": "an ordered model of a disordered alloy, made by putting other elements into a structure from the Materials Project or the Crystallography Open Database and relaxing it with the learned potential PET-OMat"}, "values": {"energy_to_exchange_two_nearby_atoms_eV": 4.55}, "ground_state": {"method": "r²SCAN+rVV10", "program": "dft", "energy_above_hull_meV_per_atom": 25, "magnetic_order": "none"}, "notes_on_the_results": {"notes": ["The pair is Te–Zn (2.60 Å), whose exchange takes 4.55 eV.", "The exchanged Zn ends 1.4 Å and the exchanged Te ends 1.2 Å from the site that it was given, so the energy is that of what the swap turns into, and not of a plain pair of antisites. The distances that shorten by 0.4 Å or more, to under 3.6 Å, are 2 Te–Zn from 4.15 to 2.76 Å, 2 Te–Zn from 3.99 to 3.31 Å, 1 Zn–Zn from 4.15 to 3.13 Å and 2 Se–Zn from 4.14 to 3.54 Å. Besides, 2 Zn and 1 Te move by 0.6 to 1.4 Å.", "The crystal's gap in r²SCAN+rVV10 is 1.47 eV, and the swap leaves no level deep in it, and no free electrons or holes. Its filled levels lie up to about 0.2 eV above the valence band.", "A learned potential (PET-OMat) gave DFT its first guess. It also pushed the atoms around this pair to look for other minima, and the lowest that it reached in that way led DFT to the form that counts. Also relaxed: the same pair from its first guess, 0.64 eV higher.", "The remaining notes are on the crystal's structure and ground state.", "Another structure of this formula, one from Alexandria in space group I-42d, lies 11 meV per atom below the crystal."]}, "run_times": {"this_property": ["The learned potential PET-OMat, relaxations of a supercell with an antisite pair (64 atoms, 1 defect position): 41 s on 16 vCPUs (AMD EPYC).", "r²SCAN+rVV10 relaxation in a fixed cell, 3 runs (64 atoms, 9 k-points): from 73 s (5 steps) to 97 s (6 steps) on 16 vCPUs (AMD EPYC), summing to 4.1 min.", "r²SCAN+rVV10 single point, 5 runs (64 atoms): from 63 s to 97 s (both of those: 9 k-points, spin-polarised) on 16 vCPUs (AMD EPYC), summing to 6.8 min.", "r²SCAN+rVV10 single point, 2 runs (4 atoms): 4 s (144 k-points) and 8 s (256 k-points) on 4 vCPUs.", "Together these used 3.1 vCPU-hours.", "Its runs, timed or not, include those on the perfect crystal."]}}